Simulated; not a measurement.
{"formula": "TiPd8Cu2", "space_group": "C2/m", "property": "orbital make-up of the electronic states", "method": {"name": "r²SCAN, with Löwdin's projections of the states", "program": "our DFT code", "known_error": "In our tests on 61 crystals, our DFT code and VASP agreed within 0.05 eV on a centre and 1 point on a share nine times in ten, but another choice of orbitals often changes a share by 10 to 60% of itself, and typically moves a centre by 0.1 eV, or by 0.3 for an early metal's d and 0.7 for a metal's p."}, "notes": ["Our DFT code projects the states on free atoms' orbitals, made orthogonal by Löwdin's method, and our own script averages over energy, so counts and shares are approximate.", "A shell's centre is the mean energy of the middle 80% of its filled states, over all its element's atoms, and its marks are the means around their 10% and 90% points. Its count includes its share of the bonds, so a formally empty shell has one too.", "Energies are from the Fermi level, and states are counted down to −12 eV, or −17 for Ti 3d. A shell may have gaps between its marks, so its centre is a mean and needn't be a level. Weight in a distant band can pull a mark far out, and the centre too.", "Densities of states are of both spins, and are converged to about 5%, except beside narrow peaks and in dips. Those at the Fermi level are averaged over about 0.1 eV, so beside a steep edge they take in its tail.", "The rest of the states lies in shells that aren't named, such as most elements' outer s, or in no orbital, as between the atoms. Most metals' empty p shells aren't projected on, so their neighbours' counts and shares take in part of that weight."], "structure": {"cell": {"a": 13.701, "b": 3.937, "c": 6.095, "beta": 106.5}, "sites": [["Ti", "2a", 0, 0, 0], ["Pd", "4i", 0.0959, 0, 0.4535], ["Pd", "4i", 0.1805, 0, 0.9166], ["Pd", "4i", 0.3609, 0, 0.8104], ["Pd", "4i", 0.4546, 0, 0.2688], ["Cu", "4i", 0.2736, 0, 0.3629]], "relaxed_in": "r²SCAN", "starting_structure": "a calculated one from the Alexandria database"}, "values": {"filled_shells": {"Ti 3d": {"electrons_per_atom": 2.6, "centre_eV": -2.71, "lower_mark_eV": -4.8, "upper_mark_eV": -0.7}, "Pd 4d": {"electrons_per_atom": 9.3, "centre_eV": -2.8, "lower_mark_eV": -4.8, "upper_mark_eV": -0.7}, "Cu 3d": {"electrons_per_atom": 9.8, "centre_eV": -2.15, "lower_mark_eV": -3.8, "upper_mark_eV": -1.0}}, "states_at_the_fermi_level_per_eV_per_atom": 0.48, "mean_states_per_eV_per_atom_in_ranges_from_the_fermi_level": {"−1.5 to 0 eV": 1.49, "−0.3 to 0 eV": 0.88, "0 to 0.3 eV": 0.35, "0 to 1.5 eV": 0.58}, "shares_at_the_fermi_level_percent": {"Pd 4d": 72, "Ti 3d": 7, "Cu 3d": 5, "the rest": 16}, "states_at_the_fermi_level_per_eV_per_atom_of_its_element": {"Ti 3d": 0.35, "Pd 4d": 0.48, "Cu 3d": 0.14}}, "ground_state": {"method": "r²SCAN", "program": "our DFT code", "energy_above_hull_meV_per_atom": 20, "magnetic_order": "none"}, "notes_on_the_results": {"notes": ["Within 1.5 eV of the Fermi level the density of states, per eV and atom and averaged over about 0.1 eV, is highest (2.14) at the lower end of that range. Within 1.5 eV of the Fermi level it is lowest (0.31) at +0.15 eV."]}, "run_times": {"this_property": ["Our DFT code, r²SCAN single point with density of states (11 atoms, 600 k-points, 3,179-point k-mesh for the density of states): 97 s on 16 vCPUs (AMD EPYC)."]}}